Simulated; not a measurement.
{"formula": "Cu5GaSe6", "space_group": "Fmm2", "property": "relaxed structure and formation energy", "method": {"name": "r²SCAN", "program": "dft", "known_error": "On compounds other than oxides and halides in our tests, it missed measured formation enthalpies by 0.06 eV per atom and volumes by 1.6% on average. Its competing phases and elements may have used any of our builds. Put on one zero, their energies agreed within 0.13 meV per atom in nine of ten, but about one magnetic run in fifty ended in another state."}, "notes": ["A learned potential took the relaxation's first steps, and DFT finished it. No distortion of lower symmetry was looked for, except any that an order of spins or orbitals brings, so the crystal may be unstable against one.", "The hull is built from a list of measured and predicted phases of these elements, in the same method. Most of those were relaxed by a learned potential and then loosely by DFT, which in a few left the potential's cell as it was.", "In our tests the cohesive energies of 22 transition metals missed by 0.4 eV per atom on average, and a compound carries its elements' errors in proportion.", "The states at the Fermi level are averaged over about 0.1 eV.", "A label such as Cu1 counts that element's sites, in the structure's order.", "The formation energy is relative to fcc Cu, α-Ga and trigonal Se.", "Our list of phases has no other structure of this formula, so none was compared."], "structure": {"cell": {"a": 7.746, "b": 23.212, "c": 11.042}, "sites": [["Cu", "4a", 0, 0, 0], ["Cu", "4a", 0, 0, 0.4997], ["Cu", "8b", 0.25, 0.25, 0.2416], ["Cu", "8c", 0, 0.1652, 0.4907], ["Cu", "16e", 0.2442, 0.0826, 0.2454], ["Ga", "8c", 0, 0.1663, 0.9924], ["Se", "8c", 0, 0.0811, 0.8667], ["Se", "8c", 0, 0.0812, 0.371], ["Se", "8c", 0, 0.2482, 0.3661], ["Se", "8d", 0.2509, 0, 0.6205], ["Se", "16e", 0.2459, 0.1657, 0.6201]], "relaxed_in": "r²SCAN", "before_relaxation": {"source": "a guess, made by putting other elements into another crystal's structure, and relaxing or resizing it with learned potentials", "space_group": "Fmm2", "cell": {"a": 7.765, "b": 23.298, "c": 10.987}, "sites": [["Cu", "4a", 0, 0, 0], ["Cu", "4a", 0, 0, 0.4954], ["Cu", "8b", 0.25, 0.25, 0.2414], ["Cu", "8c", 0, 0.165, 0.4899], ["Cu", "16e", 0.2459, 0.0821, 0.2443], ["Ga", "8c", 0, 0.1665, 0.9929], ["Se", "8c", 0, 0.0811, 0.8674], ["Se", "8c", 0, 0.0816, 0.369], ["Se", "8c", 0, 0.2483, 0.366], ["Se", "8d", 0.2493, 0, 0.6193], ["Se", "16e", 0.2456, 0.1656, 0.6196]]}}, "values": {"formation_energy_eV_per_atom": -0.33, "energy_above_hull_meV_per_atom": 3, "cohesive_energy_eV_per_atom": 3.45, "band_gap_eV": 0.0, "states_at_fermi_level_per_eV_per_atom": 0.69, "unenhanced_sommerfeld_coefficient_mJ_per_K2_per_mol_of_atoms": 1.64, "density_g_per_cm3": 5.76, "volume_Å3_per_atom": 20.68, "magnetic_order": "none", "dimensions_of_bonding": 3, "is_polar": true, "nearest_neighbours_Å": {"Cu–Se": 2.34, "Ga–Se": 2.42}, "neighbours": {"Cu1, Cu2, Cu3, Cu4 and Cu5": "4 Se at 2.34 to 2.39 Å [CuSe₄ tetrahedron, angles 104 to 112°]", "Ga": "4 Se (3 at 2.42 and 1 at 2.43 Å) [GaSe₄ tetrahedron]", "Se1, Se3 and Se5": "3 Cu at 2.37 to 2.39 Å and 1 Ga at 2.42 to 2.43 Å", "Se2 and Se4": "4 Cu at 2.34 to 2.36 Å"}, "shortest_distances_of_other_pairs_Å": {"Cu–Cu": 3.78, "Cu–Ga": 3.86}, "lowest_mixture_of_other_formulas": [{"formula": "Cu3GaSe4", "space_group": "I-42m", "share_of_atoms": 0.667, "formation_energy_eV_per_atom": -0.399, "structure_is_from": "OQMD"}, {"formula": "CuSe", "space_group": "P-3m1", "share_of_atoms": 0.333, "formation_energy_eV_per_atom": -0.203, "structure_is_from": "our own calculations"}], "energy_above_that_mixture_meV_per_atom": 3}, "notes_on_the_results": {"notes": ["Through its 4 Se, each Cu shares corners with 8 to 12 Cu (Cu–Se–Cu 107 to 112°) and 0 to 4 Ga. Through its 4 Se, Ga shares corners with 12 Cu.", "The relaxed crystal is itself among the listed phases, one built by analogy with a form of Cu₃In₂GaSe₆.", "No lower state came from starting with parallel or opposed spins."]}, "run_times": {"relaxation_and_ground_state": ["The learned potential PET-MAD, first guess at the structure, which DFT may not use (24 atoms): 12 s on 4 vCPUs (AMD EPYC).", "r²SCAN single point (24 atoms, 25 k-points, spin-polarised): 78 s on 4 vCPUs (Intel Xeon).", "r²SCAN single point, 16 runs: from 28 s (24 atoms, 96 k-points, light settings) to 3.1 min (48 atoms, 48 k-points, spin-polarised, light settings) on 16 vCPUs, summing to 17 min.", "r²SCAN relaxation (24 atoms, 96 k-points, 4 steps): 75 s on 16 vCPUs (Intel Xeon).", "r²SCAN single point with band energies (24 atoms, 96 k-points, bands at 77 k-points): 73 s on 16 vCPUs (Intel Xeon).", "Together these used 5.3 vCPU-hours."]}}